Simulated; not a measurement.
{"formula": "Sm2Zn6Ge3", "space_group": "P-62m", "property": "relaxed structure and formation energy", "method": {"name": "r²SCAN", "program": "our DFT code", "known_error": "On compounds of trivalent lanthanides with 4f in the core in our tests, it missed measured volumes by 1.5% and five formation enthalpies by 0.1 eV per atom on average. Its competing phases and elements may have used one too. Put on one zero, their energies agreed within 0.13 meV per atom in nine of ten, but about one magnetic run in fifty ended in another state."}, "notes": ["A learned potential took the relaxation's first steps, and DFT finished it. No distortion of lower symmetry was looked for, except any that an order of spins or orbitals brings, so the crystal may be unstable against one.", "The hull is built from a list of measured and predicted phases of these elements, in the same method. Most of those were relaxed by a learned potential and then loosely by DFT, which in a few left the potential's cell as it was.", "The states at the Fermi level are averaged over about 0.1 eV.", "A label such as Zn1 counts that element's sites, in the structure's order.", "The formation energy is relative to rhombohedral Sm, hcp Zn and diamond Ge.", "Our list of phases has no other structure of this formula, so none was compared.", "Sm is calculated as trivalent, with its 4f electrons held in the core, so their moment and levels are left out. Its PAW file is pslibrary's, regenerated with an added f projector that was set by agreement with VASP.", "Holding 4f in the core leaves false steps in formation energy from one lanthanide to the next. The energy above the hull mostly cancels these steps. A frozen 4f shell overstates the lanthanides' contraction. In our r²SCAN tests against measured cells, insulators' volumes were typically 2% too large with Pr or Nd and 1 to 2% too small with Dy to Tm, against 0.5% too large with Y, La or Lu."], "structure": {"cell": {"a": 7.56, "c": 4.04}, "sites": [["Sm", "2c", "1/3", "2/3", 0], ["Zn", "3f", 0.1893, 0, 0], ["Zn", "3g", 0.7121, 0, 0.5], ["Ge", "3g", 0.3832, 0, 0.5]], "relaxed_in": "r²SCAN", "before_relaxation": {"source": "a measured one from the Crystallography Open Database", "space_group": "P-62m", "cell": {"a": 7.612, "c": 4.052}, "sites": [["Sm", "2c", "1/3", "2/3", 0], ["Zn", "3f", 0.191, 0, 0], ["Zn", "3g", 0.7133, 0, 0.5], ["Ge", "3g", 0.3861, 0, 0.5]]}}, "values": {"formation_energy_eV_per_atom": -0.477, "energy_above_hull_meV_per_atom": 0, "band_gap_eV": 0.0, "states_at_fermi_level_per_eV_per_atom": 0.13, "unenhanced_sommerfeld_coefficient_mJ_per_K2_per_mol_of_atoms": 0.31, "density_g_per_cm3": 7.56, "volume_Å3_per_atom": 18.18, "magnetic_order_without_4f_moments": "none", "dimensions_of_bonding": 3, "is_polar": false, "nearest_neighbours_Å": {"Zn–Zn": 2.48, "Zn–Ge": 2.49, "Sm–Ge": 3.1}, "neighbours": {"Sm": "6 Ge at 3.10 Å and 9 Zn (3 at 3.21 and 6 at 3.38 Å)", "Zn1": "6 Zn (2 at 2.48 and 4 at 2.78 Å), 2 Ge at 2.50 Å and 2 Sm at 3.21 Å", "Zn2": "3 Ge (1 at 2.49 and 2 at 2.61 Å), 4 Zn at 2.78 Å and 4 Sm at 3.38 Å", "Ge": "5 Zn (1 at 2.49, 2 at 2.50 and 2 at 2.61 Å) and 4 Sm at 3.10 Å"}, "lowest_mixture_of_other_formulas": [{"formula": "Sm4Zn5Ge6", "space_group": "Cmc2_1", "share_of_atoms": 0.559, "formation_energy_eV_per_atom": -0.661, "structure_is_by_analogy": true}, {"formula": "SmZn11", "space_group": "I4_1/amd", "share_of_atoms": 0.392, "formation_energy_eV_per_atom": -0.254, "structure_is_by_analogy": true}, {"formula": "Ge", "share_of_atoms": 0.049}], "energy_above_that_mixture_meV_per_atom": -8}, "measured": ["Measured at an unlisted temperature: a = 7.612 Å and c = 4.052 Å (Grytsiv et al., Journal of Physics: Condensed Matter 15, 3053, 2003; COD 1533562). The relaxed volume is 1.6% smaller. In the measured cell, the relaxed fractional coordinates put every atom within 0.03 Å of its measured place.", "Measured: volume 18.48 Å³/atom (diffraction)."], "notes_on_the_results": {"notes": ["The relaxed crystal is itself among the listed phases, one from the Materials Project, and the Materials Project or the COD lists a sample in its space group.", "No lower state came from starting with parallel spins.", "Its electrons could fill whole bands, but these overlap the next by at least 1.22 eV."]}, "run_times": {"relaxation_and_ground_state": ["Our DFT code, r²SCAN single point, 5 runs (11 atoms): from 11 s (225 k-points, light settings) to 26 s (588 k-points) on 4 vCPUs (AMD EPYC), summing to 1.7 min.", "Our DFT code, r²SCAN relaxation (11 atoms, 225 k-points, 5 steps): 11 s on 16 vCPUs (AMD EPYC).", "Our DFT code, r²SCAN single point with band energies (11 atoms, 270 k-points, bands at 120 k-points): 13 s on 16 vCPUs (AMD EPYC).", "Together these used 13 vCPU-minutes."]}}